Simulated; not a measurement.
{"series": "In in place of Au at the dislocations of Au", "what_changes": "the dislocation", "about": "These values are gathered from the members' own records, and the series may have further members that aren't given here. A pair of members is compared in the methods that have both. The methods disagree on it if two put it in opposite orders, each by more than any stated margin, and it's otherwise too close to tell if one is within that margin. Signs are counted likewise. A percentage is null where the mean size is within the margin. Agreement between methods doesn't show that they're right.", "quantities": [{"quantity": "the binding energy at the best place found, in eV (positive for attraction)", "methods_and_checks": ["Plane-wave PAW DFT, on periodic arrays of dislocations 1 to 4 nm apart. PBEsol relaxed the structures, or RPBE those of Fe, Co and Ni, and the other methods are single points. This kind of calculation narrowly missed its check against measurements. r²SCAN gave 9 of 13 bindings within a factor of 1.5 (median error 18%), while H in Al, N in Fe, O in Ta and Ag in Al were 36 to 70% too weak. Differences between like cases had 13 of 16 signs right, but a median error of 53%, where 50% was allowed. That covers only the hosts Al, Fe, Ni, Cu, Ag, Ta and W."], "members": [{"member": "1/2⟨110⟩ 60° dislocation", "r²SCAN": 0.13, "RPBE": 0.11}, {"member": "1/2⟨110⟩ edge dislocation"}]}]}